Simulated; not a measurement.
{"formula": "La2ZnGe3", "space_group": "Fmmm", "property": "orbital make-up of the electronic states", "method": {"name": "r²SCAN, with Löwdin's projections of the states", "program": "our DFT code", "known_error": "In our tests on 61 crystals, our DFT code and VASP agreed within 0.05 eV on a centre and 1 point on a share nine times in ten, but another choice of orbitals often changes a share by 10 to 60% of itself, and typically moves a centre by 0.1 eV, or by 0.3 for an early metal's d and 0.7 for a metal's p."}, "notes": ["Our DFT code projects the states on free atoms' orbitals, made orthogonal by Löwdin's method, and our own script averages over energy, so counts and shares are approximate.", "A shell's centre is the mean energy of the middle 80% of its filled states, over all its element's atoms, and its marks are the means around their 10% and 90% points. Its count includes its share of the bonds, so a formally empty shell has one too.", "In our tests against measurement (in arXiv:1505.05245 and arXiv:2007.11150), r²SCAN put the d states of Zn and Cd 1.6 to 3.2 eV too high.", "Energies are from the Fermi level, and states are counted down to −12 eV, or −17 for La 5d, Zn 3d, Ge 4s and Ge 4p. A shell may have gaps between its marks, so its centre is a mean and needn't be a level. Weight in a distant band can pull a mark far out, and the centre too.", "Densities of states are of both spins, and are converged to about 5%, except beside narrow peaks and in dips. Those at the Fermi level are averaged over about 0.1 eV, so beside a steep edge they take in its tail.", "The rest of the states lies in shells that aren't named, such as most elements' outer s, or in no orbital, as between the atoms. Most metals' empty p shells aren't projected on, so their neighbours' counts and shares take in part of that weight.", "The d shell of La is wide enough to take in part of the neighbours' states, so its weight in the filled states and at the Fermi level can be too high.", "The f shell of La is empty in the free atom, so its count is mixed in from other states, and its weight in the filled states and at the Fermi level depends much on the projection."], "values": {"filled_shells": {"La 5d": {"electrons_per_atom": 2.3, "centre_eV": -2.25, "lower_mark_eV": -7.9, "upper_mark_eV": -0.3}, "La 4f": {"electrons_per_atom": 0.1, "centre_eV": -1.8, "lower_mark_eV": -6.0, "upper_mark_eV": -0.1}, "Zn 3d": {"electrons_per_atom": 9.9, "centre_eV": -8.0, "lower_mark_eV": -8.5, "upper_mark_eV": -7.7}, "Ge 4s": {"electrons_per_atom": 1.3, "centre_eV": -9.17, "lower_mark_eV": -11.1, "upper_mark_eV": -4.5}, "Ge 4p": {"electrons_per_atom": 2.9, "centre_eV": -3.25, "lower_mark_eV": -7.3, "upper_mark_eV": -1.3}}, "states_at_the_fermi_level_per_eV_per_atom": 0.38, "mean_states_per_eV_per_atom_in_ranges_from_the_fermi_level": {"−1.5 to 0 eV": 0.39, "−0.3 to 0 eV": 0.41, "0 to 0.3 eV": 0.28, "0 to 1.5 eV": 0.61}, "shares_at_the_fermi_level_percent": {"La 5d": 47, "Ge 4p": 22, "Ge 4s": 10, "La 4f": 9, "the rest": 11}, "states_at_the_fermi_level_per_eV_per_atom_of_its_element": {"La 5d": 0.53, "La 4f": 0.1, "Zn 3d": 0.011, "Ge 4s": 0.076, "Ge 4p": 0.17}}, "structure": {"cell": {"a": 8.792, "b": 8.568, "c": 14.747}, "sites": [["La", "8f", 0.25, 0.25, 0.25], ["La", "8g", 0.243, 0, 0], ["Zn", "8i", 0, 0, 0.3337], ["Ge", "8i", 0, 0, 0.1693], ["Ge", "16m", 0, 0.2424, 0.4156]], "relaxed_in": "r²SCAN", "starting_structure": "a calculated one, made by putting other elements into a structure from the Materials Project or the Crystallography Open Database and relaxing it with the learned potential PET-OMat"}, "ground_state": {"method": "r²SCAN", "program": "our DFT code", "energy_above_hull_meV_per_atom": 20, "magnetic_order": "none"}, "notes_on_the_results": {"notes": ["Within 1.5 eV of the Fermi level the density of states, per eV and atom and averaged over about 0.1 eV, is highest (1.05) at the upper end of that range. Within 1.5 eV of the Fermi level it is lowest (0.26) at −1.30 eV."]}, "run_times": {"this_property": ["Our DFT code, r²SCAN single point with density of states (12 atoms, 7×7×7 k-mesh, 12×12×12 k-mesh for the density of states): 45 s on 16 vCPUs (AMD EPYC)."]}}